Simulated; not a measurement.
{"series": "A free film of HfO2 with faces that come from the fluorite cube's {111}, 5 layers of cations thick, at its crystal's own lattice, with 4 × (O added as a peroxide) on each face of the cell", "what_changes": "the phase and its face", "about": "These values are gathered from the members' own records, and the series may have further members that aren't given here. A pair of members is compared in the methods that have both. The methods disagree on it if two put it in opposite orders, each by more than any stated margin, and it's otherwise too close to tell if one is within that margin. Signs are counted likewise. A percentage is null where the mean size is within the margin. Agreement between methods doesn't show that they're right.", "quantities": [{"quantity": "the mean surface energy of its two faces, against free O2 at 0 K, in J/m²", "methods_and_checks": ["Single points, in VASP unless another code is named, on r²SCAN+rVV10 structures that the learned potential PET-MAD searched, at 0 K with static nuclei. One-shot HSE06 is HSE06's energy and levels on r²SCAN+rVV10's orbitals, without self-consistency. It hasn't been checked against measurements. A search with twice the effort, from another seed, found a lower form, by over 0.02 J/m², in 3 of 34 films with an ending or moved ions that keep their phase. The largest gain was 0.09 J/m², or 8% of their mean surface energy. The records give the forms so found, but a film with no such start may have missed as much."], "members": [{"member": "monoclinic (P2₁/c), (-111)", "r²SCAN+rVV10": 2.376, "r²SCAN": 2.309, "PBEsol": 1.986, "LDA": 1.737, "one-shot HSE06": 2.399}, {"member": "monoclinic (P2₁/c), (111)", "r²SCAN+rVV10": 2.238, "r²SCAN": 2.148, "PBEsol": 1.845, "LDA": 1.632, "one-shot HSE06": 2.227}, {"member": "polar orthorhombic (Pca2₁), (111)", "note": "Its faces have over 11 μC/cm² of uncancelled charge. The relaxation of the film didn't fully settle, and a force of 0.02 eV/Å is left. The gap of the film is closed in r²SCAN+rVV10, so electrons may have moved between its faces or into empty states. Its k-mesh is then too coarse, so its energies and the vacuum's step are unsure, and no band edge is given. A triplet of the film lies 0.65 eV lower in r²SCAN+rVV10. The values are those without spin."}, {"member": "tetragonal (P4₂/nmc), (101)", "note": "A film that we count as having left this phase is 0.17 J/m² lower in r²SCAN+rVV10. Any faces with which it leaves its phase are passed over, so its faces needn't be those that it has at other thicknesses. The bare film that its change counts from is only metastable, 0.09 J/m² over one that has left the phase, in r²SCAN+rVV10.", "r²SCAN+rVV10": 2.308, "r²SCAN": 2.201, "PBEsol": 1.906, "LDA": 1.709, "one-shot HSE06": 2.284}], "agreement": {"margin": 0.02, "all methods": {"on_each_member's_sign": {"agree": 3, "disagree": 0}, "on_each_pair's_order": {"agree": 3, "disagree": 0}}, "r²SCAN against r²SCAN+rVV10": {"on_each_member's_sign": {"agree": 3, "disagree": 0}, "on_each_pair's_order": {"agree": 3, "disagree": 0}, "mean_difference": -0.088, "mean_absolute_difference_as_percent_of_the_mean_size": 3.8, "mean_absolute_difference_in_changes_between_members_as_percent_of_their_mean_size": 29.0}, "PBEsol against r²SCAN+rVV10": {"on_each_member's_sign": {"agree": 3, "disagree": 0}, "on_each_pair's_order": {"agree": 3, "disagree": 0}, "mean_difference": -0.395, "mean_absolute_difference_as_percent_of_the_mean_size": 17.1, "mean_absolute_difference_in_changes_between_members_as_percent_of_their_mean_size": 8.7}, "LDA against r²SCAN+rVV10": {"on_each_member's_sign": {"agree": 3, "disagree": 0}, "on_each_pair's_order": {"agree": 3, "disagree": 0}, "mean_difference": -0.615, "mean_absolute_difference_as_percent_of_the_mean_size": 26.6, "mean_absolute_difference_in_changes_between_members_as_percent_of_their_mean_size": 29.0}, "one-shot HSE06 against r²SCAN+rVV10": {"on_each_member's_sign": {"agree": 3, "disagree": 0}, "on_each_pair's_order": {"agree": 3, "disagree": 0}, "mean_difference": -0.004, "mean_absolute_difference_as_percent_of_the_mean_size": 0.8, "mean_absolute_difference_in_changes_between_members_as_percent_of_their_mean_size": 34.1}}}, {"quantity": "the film's energy over the compound's usual crystal, against free O2 at 0 K, in meV per cation", "methods_and_checks": ["Single points, in VASP unless another code is named, on r²SCAN+rVV10 structures that the learned potential PET-MAD searched, at 0 K with static nuclei. One-shot HSE06 is HSE06's energy and levels on r²SCAN+rVV10's orbitals, without self-consistency. It hasn't been checked against measurements. A search with twice the effort, from another seed, found a lower form, by over 0.02 J/m², in 3 of 34 films with an ending or moved ions that keep their phase. The largest gain was 0.09 J/m², or 8% of their mean surface energy. The records give the forms so found, but a film with no such start may have missed as much."], "members": [{"member": "monoclinic (P2₁/c), (-111)", "r²SCAN+rVV10": 646.1, "r²SCAN": 627.8, "PBEsol": 539.8, "LDA": 472.2, "one-shot HSE06": 652.2}, {"member": "monoclinic (P2₁/c), (111)", "r²SCAN+rVV10": 678.8, "r²SCAN": 651.6, "PBEsol": 559.6, "LDA": 495.0, "one-shot HSE06": 675.3}, {"member": "polar orthorhombic (Pca2₁), (111)", "note": "Its faces have over 11 μC/cm² of uncancelled charge. The relaxation of the film didn't fully settle, and a force of 0.02 eV/Å is left. The gap of the film is closed in r²SCAN+rVV10, so electrons may have moved between its faces or into empty states. Its k-mesh is then too coarse, so its energies and the vacuum's step are unsure, and no band edge is given. A triplet of the film lies 0.65 eV lower in r²SCAN+rVV10. The values are those without spin.", "r²SCAN+rVV10": 720.4, "r²SCAN": 706.3, "PBEsol": 606.1, "LDA": 543.8}, {"member": "tetragonal (P4₂/nmc), (101)", "note": "A film that we count as having left this phase is 0.17 J/m² lower in r²SCAN+rVV10. Any faces with which it leaves its phase are passed over, so its faces needn't be those that it has at other thicknesses. The bare film that its change counts from is only metastable, 0.09 J/m² over one that has left the phase, in r²SCAN+rVV10.", "r²SCAN+rVV10": 771.7, "r²SCAN": 761.6, "PBEsol": 666.6, "LDA": 591.3, "one-shot HSE06": 792.7}], "agreement": {"margin": 3.0, "all methods": {"on_each_member's_sign": {"agree": 4, "disagree": 0}, "on_each_pair's_order": {"agree": 6, "disagree": 0}}, "r²SCAN against r²SCAN+rVV10": {"on_each_member's_sign": {"agree": 4, "disagree": 0}, "on_each_pair's_order": {"agree": 6, "disagree": 0}, "mean_difference": -17.4, "mean_absolute_difference_as_percent_of_the_mean_size": 2.5, "mean_absolute_difference_in_changes_between_members_as_percent_of_their_mean_size": 13.3}, "PBEsol against r²SCAN+rVV10": {"on_each_member's_sign": {"agree": 4, "disagree": 0}, "on_each_pair's_order": {"agree": 6, "disagree": 0}, "mean_difference": -111.0, "mean_absolute_difference_as_percent_of_the_mean_size": 15.8, "mean_absolute_difference_in_changes_between_members_as_percent_of_their_mean_size": 12.0}, "LDA against r²SCAN+rVV10": {"on_each_member's_sign": {"agree": 4, "disagree": 0}, "on_each_pair's_order": {"agree": 6, "disagree": 0}, "mean_difference": -179.0, "mean_absolute_difference_as_percent_of_the_mean_size": 25.4, "mean_absolute_difference_in_changes_between_members_as_percent_of_their_mean_size": 8.0}, "one-shot HSE06 against r²SCAN+rVV10": {"on_each_member's_sign": {"agree": 3, "disagree": 0}, "on_each_pair's_order": {"agree": 3, "disagree": 0}, "mean_difference": 7.87, "mean_absolute_difference_as_percent_of_the_mean_size": 1.5, "mean_absolute_difference_in_changes_between_members_as_percent_of_their_mean_size": 19.5}}}, {"quantity": "the film's gap, in eV", "methods_and_checks": ["Single points, in VASP unless another code is named, on r²SCAN+rVV10 structures that the learned potential PET-MAD searched, at 0 K with static nuclei. One-shot HSE06 is HSE06's energy and levels on r²SCAN+rVV10's orbitals, without self-consistency. The crystals' ionisation energies in HSE06, one-shot or self-consistent, against 9 from photoemission on oxides and GaN: 7% off on average (our mark is 10%), and 3 are too large in size; the changes between them are 71% off (mark 50%), and 24 of 27 go the right way. This missed our marks. A search with twice the effort, from another seed, found a lower form, by over 0.02 J/m², in 3 of 34 films with an ending or moved ions that keep their phase. The largest gain was 0.09 J/m², or 8% of their mean surface energy. The records give the forms so found, but a film with no such start may have missed as much. One-shot gaps are wider than self-consistent ones by 10% in TiO2, 32% in CeO2, and within 5% of them in our other compounds that had both."], "members": [{"member": "monoclinic (P2₁/c), (-111)", "r²SCAN+rVV10": 2.76, "one-shot HSE06": 4.48}, {"member": "monoclinic (P2₁/c), (111)", "r²SCAN+rVV10": 3.91, "one-shot HSE06": 5.47}, {"member": "polar orthorhombic (Pca2₁), (111)", "note": "Its faces have over 11 μC/cm² of uncancelled charge. The relaxation of the film didn't fully settle, and a force of 0.02 eV/Å is left. The gap of the film is closed in r²SCAN+rVV10, so electrons may have moved between its faces or into empty states. Its k-mesh is then too coarse, so its energies and the vacuum's step are unsure, and no band edge is given. A triplet of the film lies 0.65 eV lower in r²SCAN+rVV10. The values are those without spin."}, {"member": "tetragonal (P4₂/nmc), (101)", "note": "A film that we count as having left this phase is 0.17 J/m² lower in r²SCAN+rVV10. Any faces with which it leaves its phase are passed over, so its faces needn't be those that it has at other thicknesses. The bare film that its change counts from is only metastable, 0.09 J/m² over one that has left the phase, in r²SCAN+rVV10.", "r²SCAN+rVV10": 3.58, "one-shot HSE06": 5.09}], "agreement": {"margin": 0.05, "one-shot HSE06 against r²SCAN+rVV10": {"on_each_member's_sign": {"agree": 3, "disagree": 0}, "on_each_pair's_order": {"agree": 3, "disagree": 0}, "mean_difference": 1.6, "mean_absolute_difference_as_percent_of_the_mean_size": 46.7, "mean_absolute_difference_in_changes_between_members_as_percent_of_their_mean_size": 18.3}}}, {"quantity": "the crystal's ionisation energy through the film's faces, as their mean, in eV", "methods_and_checks": ["Single points, in VASP unless another code is named, on r²SCAN+rVV10 structures that the learned potential PET-MAD searched, at 0 K with static nuclei. One-shot HSE06 is HSE06's energy and levels on r²SCAN+rVV10's orbitals, without self-consistency. The crystals' ionisation energies in HSE06, one-shot or self-consistent, against 9 from photoemission on oxides and GaN: 7% off on average (our mark is 10%), and 3 are too large in size; the changes between them are 71% off (mark 50%), and 24 of 27 go the right way. This missed our marks. A search with twice the effort, from another seed, found a lower form, by over 0.02 J/m², in 3 of 34 films with an ending or moved ions that keep their phase. The largest gain was 0.09 J/m², or 8% of their mean surface energy. The records give the forms so found, but a film with no such start may have missed as much. One-shot gaps are wider than self-consistent ones by 10% in TiO2, 32% in CeO2, and within 5% of them in our other compounds that had both."], "members": [{"member": "monoclinic (P2₁/c), (-111)", "r²SCAN+rVV10": 8.95, "one-shot HSE06": 9.69}, {"member": "monoclinic (P2₁/c), (111)", "r²SCAN+rVV10": 7.85, "one-shot HSE06": 8.59}, {"member": "polar orthorhombic (Pca2₁), (111)", "note": "Its faces have over 11 μC/cm² of uncancelled charge. The relaxation of the film didn't fully settle, and a force of 0.02 eV/Å is left. The gap of the film is closed in r²SCAN+rVV10, so electrons may have moved between its faces or into empty states. Its k-mesh is then too coarse, so its energies and the vacuum's step are unsure, and no band edge is given. A triplet of the film lies 0.65 eV lower in r²SCAN+rVV10. The values are those without spin."}, {"member": "tetragonal (P4₂/nmc), (101)", "note": "A film that we count as having left this phase is 0.17 J/m² lower in r²SCAN+rVV10. Any faces with which it leaves its phase are passed over, so its faces needn't be those that it has at other thicknesses. The bare film that its change counts from is only metastable, 0.09 J/m² over one that has left the phase, in r²SCAN+rVV10.", "r²SCAN+rVV10": 8.21, "one-shot HSE06": 8.92}], "agreement": {"margin": 0.05, "one-shot HSE06 against r²SCAN+rVV10": {"on_each_member's_sign": {"agree": 3, "disagree": 0}, "on_each_pair's_order": {"agree": 3, "disagree": 0}, "mean_difference": 0.73, "mean_absolute_difference_as_percent_of_the_mean_size": 8.8, "mean_absolute_difference_in_changes_between_members_as_percent_of_their_mean_size": 2.7}}}, {"quantity": "the energy of the change from the bare film, against free O2 at 0 K, in eV for each (O added as a peroxide)", "methods_and_checks": ["Single points, in VASP unless another code is named, on r²SCAN+rVV10 structures that the learned potential PET-MAD searched, at 0 K with static nuclei. One-shot HSE06 is HSE06's energy and levels on r²SCAN+rVV10's orbitals, without self-consistency. It hasn't been checked against measurements. A search with twice the effort, from another seed, found a lower form, by over 0.02 J/m², in 3 of 34 films with an ending or moved ions that keep their phase. The largest gain was 0.09 J/m², or 8% of their mean surface energy. The records give the forms so found, but a film with no such start may have missed as much."], "members": [{"member": "monoclinic (P2₁/c), (-111)", "r²SCAN+rVV10": 0.592, "r²SCAN": 0.711, "PBEsol": 0.549, "LDA": 0.231, "one-shot HSE06": 0.862}, {"member": "monoclinic (P2₁/c), (111)", "r²SCAN+rVV10": 0.385, "r²SCAN": 0.501, "PBEsol": 0.336, "LDA": -0.009, "one-shot HSE06": 0.664}, {"member": "polar orthorhombic (Pca2₁), (111)", "note": "Its faces have over 11 μC/cm² of uncancelled charge. The relaxation of the film didn't fully settle, and a force of 0.02 eV/Å is left. The gap of the film is closed in r²SCAN+rVV10, so electrons may have moved between its faces or into empty states. Its k-mesh is then too coarse, so its energies and the vacuum's step are unsure, and no band edge is given. A triplet of the film lies 0.65 eV lower in r²SCAN+rVV10. The values are those without spin.", "r²SCAN+rVV10": 0.453, "r²SCAN": 0.559, "PBEsol": 0.369, "LDA": 0.069}, {"member": "tetragonal (P4₂/nmc), (101)", "note": "A film that we count as having left this phase is 0.17 J/m² lower in r²SCAN+rVV10. Any faces with which it leaves its phase are passed over, so its faces needn't be those that it has at other thicknesses. The bare film that its change counts from is only metastable, 0.09 J/m² over one that has left the phase, in r²SCAN+rVV10.", "r²SCAN+rVV10": 0.524, "r²SCAN": 0.618, "PBEsol": 0.463, "LDA": 0.161, "one-shot HSE06": 0.754}], "agreement": {"margin": 0.03, "all methods": {"on_each_member's_sign": {"agree": 3, "disagree": 0, "too_close_to_tell": 1}, "on_each_pair's_order": {"agree": 6, "disagree": 0}}, "r²SCAN against r²SCAN+rVV10": {"on_each_member's_sign": {"agree": 4, "disagree": 0}, "on_each_pair's_order": {"agree": 6, "disagree": 0}, "mean_difference": 0.109, "mean_absolute_difference_as_percent_of_the_mean_size": 22.3, "mean_absolute_difference_in_changes_between_members_as_percent_of_their_mean_size": 12.3}, "PBEsol against r²SCAN+rVV10": {"on_each_member's_sign": {"agree": 4, "disagree": 0}, "on_each_pair's_order": {"agree": 6, "disagree": 0}, "mean_difference": -0.0592, "mean_absolute_difference_as_percent_of_the_mean_size": 12.1, "mean_absolute_difference_in_changes_between_members_as_percent_of_their_mean_size": 19.5}, "LDA against r²SCAN+rVV10": {"on_each_member's_sign": {"agree": 3, "disagree": 0, "too_close_to_tell": 1}, "on_each_pair's_order": {"agree": 6, "disagree": 0}, "mean_difference": -0.376, "mean_absolute_difference_as_percent_of_the_mean_size": 76.9, "mean_absolute_difference_in_changes_between_members_as_percent_of_their_mean_size": 17.3}, "one-shot HSE06 against r²SCAN+rVV10": {"on_each_member's_sign": {"agree": 3, "disagree": 0}, "on_each_pair's_order": {"agree": 3, "disagree": 0}, "mean_difference": 0.26, "mean_absolute_difference_as_percent_of_the_mean_size": 51.9, "mean_absolute_difference_in_changes_between_members_as_percent_of_their_mean_size": 23.7}}}, {"quantity": "the mean surface stress, in N/m", "methods_and_checks": ["Single points, in VASP unless another code is named, on r²SCAN+rVV10 structures that the learned potential PET-MAD searched, at 0 K with static nuclei. One-shot HSE06 is HSE06's energy and levels on r²SCAN+rVV10's orbitals, without self-consistency. It hasn't been checked against measurements. A search with twice the effort, from another seed, found a lower form, by over 0.02 J/m², in 3 of 34 films with an ending or moved ions that keep their phase. The largest gain was 0.09 J/m², or 8% of their mean surface energy. The records give the forms so found, but a film with no such start may have missed as much."], "members": [{"member": "monoclinic (P2₁/c), (-111)", "r²SCAN+rVV10": -1.93}, {"member": "monoclinic (P2₁/c), (111)", "r²SCAN+rVV10": -0.43}, {"member": "polar orthorhombic (Pca2₁), (111)", "note": "Its faces have over 11 μC/cm² of uncancelled charge. The relaxation of the film didn't fully settle, and a force of 0.02 eV/Å is left. The gap of the film is closed in r²SCAN+rVV10, so electrons may have moved between its faces or into empty states. Its k-mesh is then too coarse, so its energies and the vacuum's step are unsure, and no band edge is given. A triplet of the film lies 0.65 eV lower in r²SCAN+rVV10. The values are those without spin."}, {"member": "tetragonal (P4₂/nmc), (101)", "note": "A film that we count as having left this phase is 0.17 J/m² lower in r²SCAN+rVV10. Any faces with which it leaves its phase are passed over, so its faces needn't be those that it has at other thicknesses. The bare film that its change counts from is only metastable, 0.09 J/m² over one that has left the phase, in r²SCAN+rVV10.", "r²SCAN+rVV10": 1.14}]}]}